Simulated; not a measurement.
{"formula": "ZrVMo", "space_group": "Imma", "property": "magnetic moments under pressure", "method": {"name": "r²SCAN, from cells of slightly less and more volume with the shape and atoms relaxed, at 0 K", "program": "dft", "known_error": "In our tests of r²SCAN on three strongly magnetic metals, the net moment's fall with pressure was within 12% of the measured one in two of them, but three times too small in YFe₂, and in 29 crystals whose d ln m/d ln V was 1 or more, another meta-GGA found no magnetic order in half, and typically differed by a factor of two in the rest."}, "caution": "The crystal's structure or ground state is in some doubt; see the notes after the results.", "structure": {"cell": {"a": 5.215, "b": 5.374, "c": 7.436}, "sites": [["Zr", "4e", 0, 0.25, 0.6248], ["V", "4a", 0, 0, 0], ["Mo", "4c", 0.25, 0.25, 0.25]], "relaxed_in": "r²SCAN", "starting_structure": "a calculated one from the Materials Project"}, "values": {"log_moment_slope_with_log_volume": 9.46, "hydrostatic_bulk_modulus_GPa": 165}, "ground_state": {"method": "r²SCAN", "program": "dft", "energy_above_hull_meV_per_atom": 0, "magnetic_order": "antiferromagnetic"}, "notes_on_the_results": {"notes": ["With 2% less and more volume (steps of 0.02 in ln V), and the shape and atoms relaxed, in the same magnetic order, the pressure changes by +3.45 and −3.15 GPa, which is a bulk modulus of 165 GPa. Each 1% of volume changes a by 0.24%, b by 0.43% and c by 0.33%.", "The integral of the spin density's size, which is 0.26 μB per atom, changes by −17.76% when squeezed and by +20.08% when stretched, so d ln m/d ln V is 9.46.", "The remaining notes are on the crystal's structure and ground state.", "DFT often gives a metal weak moments that the real one lacks, so this one's may not be real."]}, "run_times": {"this_property": ["r²SCAN relaxation in a fixed cell, 6 runs (6 atoms, 10×10×10 k-mesh, spin-polarised): from 21 s (1 step) to 29 s (2 steps) on 16 vCPUs (AMD EPYC), summing to 2.5 min."]}}